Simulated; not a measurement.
{"formula": "In7GaBi2", "space_group": "C2/c", "property": "plasma frequency and Fermi velocity", "method": {"name": "r²SCAN+rVV10", "program": "The DFT code and BoltzTraP2 26.3.1", "known_error": "In our tests on 28 metals, its plasma frequencies missed the measured ones by 13% in the median and were mostly too high, most of all in the magnets Fe and FeSn, at 1.7 and 2.6 times the measured."}, "notes": ["BoltzTraP2 interpolated the bands from 6105 irreducible k-points. The sums over the Fermi surface are at 300 K, without spin–orbit coupling. The plasma frequency is Drude's, unscreened. All electrons are taken to have one mean free path λ, which isn't calculated. Correlations that make electrons heavier are left out."], "values": {"plasma_frequency_eV": 4.1, "rms_fermi_velocity_1e5_m_per_s": 6.57, "resistivity_times_mean_free_path_1e-16_ohm_m2": 21.0, "lowest_plasma_frequency_eV": 3.84, "highest_plasma_frequency_eV": 4.52, "resistivity_times_mean_free_path_along_best_axis_1e-16_ohm_m2": 18.4, "resistivity_times_mean_free_path_along_worst_axis_1e-16_ohm_m2": 23.2}, "structure": {"cell": {"a": 15.545, "b": 9.112, "c": 9.865, "beta": 128.89}, "sites": [["In", "4e", 0, 0.0099, 0.25], ["In", "8f", 0.0916, 0.3616, 0.0943], ["In", "8f", 0.1457, 0.2678, 0.8164], ["In", "8f", 0.1486, 0.2797, 0.4829], ["Ga", "4e", 0, 0.5043, 0.25], ["Bi", "8f", 0.1744, 0.0303, 0.1712]], "relaxed_in": "r²SCAN+rVV10", "starting_structure": "a calculated one from the Alexandria database"}, "ground_state": {"method": "r²SCAN+rVV10", "program": "dft", "energy_above_hull_meV_per_atom": 44, "magnetic_order": "none"}, "notes_on_the_results": {"notes": ["The plasma frequency is 4.52 eV along b, 3.89 at 9° from the normal to the ab plane and 3.84 at 9° from a, with a root mean square of 4.10. On their own k-mesh, these sums have 0.40 states per eV and atom at the Fermi level.", "The resistivity times λ is 18.4 × 10⁻¹⁶ Ω m² along b, 22.1 at 13° from c and 23.2 at 13° from the normal to the bc plane, with a harmonic mean of 21.0."]}, "run_times": {"this_property": ["r²SCAN+rVV10 single point with band energies, 15 runs (20 atoms, 96 k-points): from 32 s (bands at 39 k-points) to 8.2 min (bands at 1,526 k-points) on 16 vCPUs, summing to 49 min.", "BoltzTraP2, band interpolation and Boltzmann transport, 5 runs (20 atoms, 8 bands): from 4 s (39 irreducible k-points) to 22 s (2,112 irreducible k-points) on 4 vCPUs (Intel Xeon), summing to 47 s.", "BoltzTraP2, band interpolation and Boltzmann transport (20 atoms, 8 bands, 6,105 irreducible k-points): 88 s on 32 vCPUs (Intel Xeon).", "Together these used 14 vCPU-hours."]}}